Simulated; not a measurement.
{"formula": "K3AlP2", "space_group": "P-1", "property": "point defect", "of": {"defect": "P vacancy", "site": ["P", "2i", 0.406, 0.4092, 0.9604]}, "method": {"name": "r²SCAN+rVV10 supercell at one k-point, searched from several starting structures in PBEsol, corrected for its size, and set against HSE06's band edges", "program": "VASP 6.6.1, with our DFT code for the band edges and the permittivity, and pydefect 0.10.1 for the correction", "known_error": "Seven anion vacancies' levels were 0.6 eV from measured ones on average; formation energies were 0.5 eV off for Schottky and Frenkel pairs, nearly all in halides, and a like calculation of neutral oxygen vacancies was 0.8 eV off."}, "caution": "Some of these results are doubtful; see the notes after them.", "structure": {"cell": {"a": 8.789, "b": 11.744, "c": 15.141, "alpha": 72.58, "beta": 73.25, "gamma": 71.86}, "sites": [["K", "2i", 0.0134, 0.3792, 0.0851], ["K", "2i", 0.0092, 0.425, 0.6597], ["K", "2i", 0.0367, 0.0813, 0.2432], ["K", "2i", 0.1552, 0.0842, 0.807], ["K", "2i", 0.1785, 0.9197, 0.4719], ["K", "2i", 0.2809, 0.2485, 0.8818], ["K", "2i", 0.31, 0.7624, 0.1821], ["K", "2i", 0.3222, 0.398, 0.194], ["K", "2i", 0.326, 0.6217, 0.482], ["K", "2i", 0.3371, 0.573, 0.7448], ["K", "2i", 0.4642, 0.9004, 0.6504], ["K", "2i", 0.4796, 0.1075, 0.0874], ["Al", "2i", 0.0927, 0.8574, 0.9912], ["Al", "2i", 0.1399, 0.2669, 0.4462], ["Al", "2i", 0.3434, 0.6114, 0.9904], ["Al", "2i", 0.3491, 0.2213, 0.5748], ["P", "2i", 0.0126, 0.7072, 0.6568], ["P", "2i", 0.0911, 0.6615, 0.1056], ["P", "2i", 0.1363, 0.1286, 0.5918], ["P", "2i", 0.1722, 0.0128, 0.0377], ["P", "2i", 0.2805, 0.7803, 0.8576], ["P", "2i", 0.3422, 0.3688, 0.4307], ["P", "2i", 0.406, 0.4092, 0.9604], ["P", "2i", 0.4954, 0.828, 0.318]], "relaxed_in": "r²SCAN+rVV10", "starting_structure": "a measured one from the Crystallography Open Database"}, "values": {"host_band_gap_eV": 1.41, "stable_charges": [3, 2, 1, 0], "further_charges_may_be_stable": true, "transition_levels": [{"charges": "+3/+2", "above_valence_band_eV": 0.19, "below_conduction_band_eV": 1.22}, {"charges": "+2/+1", "above_valence_band_eV": 0.71, "below_conduction_band_eV": 0.7}, {"charges": "+1/0", "above_valence_band_eV": 1.36, "below_conduction_band_eV": 0.04, "kind": "shallow donor"}], "formation_energy_with_fermi_level_at_valence_band_top_eV": {"+3": -0.77, "+2": -0.58, "+1": 0.13, "0": 1.49}, "formation_energy_with_fermi_level_in_mid_gap_eV": 0.83, "growth_for_these_energies": {"favours_the_defect": "most", "chemical_potentials_from_elements_at_0_K_eV": {"P": -1.75}, "in_equilibrium_with": ["elemental K", "solid K₃Al₂P₃ (structure by analogy)"]}, "opposite_growth": {"chemical_potentials_from_elements_at_0_K_eV": {"P": -0.86}, "in_equilibrium_with": ["solid K₃Al₂P₃ (structure by analogy)", "solid K₅P₄ (structure by analogy)"], "adds_to_formation_energy_eV": 0.9}, "unpaired_electrons": {"+3": 0, "+2": 1, "+1": 0}, "capture_of_a_carrier": {"charge_before": 1, "captures": "hole", "zero_phonon_line_eV": 0.71, "relaxation_energy_eV": 0.55, "mean_phonon_energy_meV": 28, "huang_rhys_factor": 19.8, "classical_barrier_to_nonradiative_capture_eV": 0.01, "emission_peak_if_radiative_eV": null, "emission_width_at_300_K_eV": null}}, "ground_state": {"method": "r²SCAN+rVV10", "program": "our DFT code", "energy_above_hull_meV_per_atom": 0, "magnetic_order": "none"}, "notes_on_the_results": {"notes": ["Charges from +3 to +1 were calculated, in a supercell of 96 atoms whose images lie 12.3 Å apart. There, at one mean-value k-point, away from Γ, VASP relaxed nine defect structures with PBEsol, and then, with r²SCAN+rVV10, the best at each charge that the defect held. A relaxation stops, often at its first step in the second functional, once it is predicted to gain under 4 meV more in the first or 8 meV in the second, and that gain is counted. One that runs out of steps may have up to 50 meV left. The size correction (after Kumagai and Oba) uses a static permittivity of 8.7 to 13.0 by axis. Of three sites it is on the one that is lowest at a charge of +3, by 0.18 and 1.06 eV in PBEsol. Its other charges were started only there, and on another site its levels may differ. Of the eight sites that P has, only three were calculated.", "Aligned by the mean electrostatic potential, HSE06's valence-band top lies 0.29 eV below r²SCAN+rVV10's, and its conduction-band bottom 0.11 eV above r²SCAN+rVV10's, whose gap is 1.01 eV with the supercell's settings. Unless it is said below, a deep level stays put while those edges move, so its depth changes by that edge's shift.", "The level (+1/0) is shallow: no supercell had that charge, and a hydrogen-like model with a calculated band mass of 0.34 free-electron masses binds it by roughly 0.044 eV.", "At a charge of +3, its 2 nearest Al (at first 2.42 to 2.44 Å away) move about 0.45 Å outwards. At a charge of +2, with one unpaired electron and 58% of the atoms' spin on two K, four P and one Al, its 2 nearest Al (at first 2.42 to 2.44 Å away) move about 0.25 Å outwards. At a charge of +1, its 2 nearest Al (at first 2.42 to 2.44 Å away) move about 0.05 Å inwards.", "At a charge of +1 the defect can capture a hole from the valence-band top, which frees 0.71 eV. The atoms then move, by 4.5 amu^½ Å in mass-weighted distance, and give 0.55 eV to phonons, so the emission peaks at 0.15 eV. Of that relaxation, 0.14 eV is the correction for the cell's size, mostly for the ions' polarisation beyond it. The motion and its forces are only those within the cell. By the forces that set off that motion, the phonons' mean energy is 28 meV, and so the Huang–Rhys factor is 20. That makes the band 0.29 eV wide at half its height in the cold, and 0.42 eV at 300 K. The two states' parabolas cross 0.01 eV up, which is the classical barrier to capture without light. Any error in HSE06's gap passes into these energies. Stiff modes rule the phonons' mean energy, so the Huang–Rhys factor is a lower bound. By these energies so much of what the capture frees goes to phonons that it would hardly give light, so its peak and width are only for information. The hole is taken from its band's edge, though by this method it first traps itself in this crystal, by perhaps 0.18 eV, which would lower the zero-phonon line by as much. In our tests in GaN, this method's emission peaks were 0.15 to 0.9 eV too low.", "No run was made at a charge of 0, so a deeper state there isn't ruled out. No run was made at a negative charge, since the search stops where PBEsol shows no level of the defect's own for more electrons, so such a state isn't ruled out. That near the valence-band top, and at so high a charge, (+3/+2) may not lie in the gap at all, given the error of the correction for the cell's size. No search was made for a distortion that traps its electron on the host's atoms, and one so light is taken to stay free.", "A separate search, for the crystal's doping limits, found this defect lower, with a formation energy at the valence-band top of 2.51 eV at a charge of −1, though perhaps on another site. So a stable charge or a level may be missing or wrong here.", "With the Fermi level less than 0.29 eV above the valence-band top its energy is below zero, so it would form until it had pushed the Fermi level back.", "The level (+3/+2) lies inside r²SCAN's own valence band, and would leave the gap if it moved with that edge to HSE06's. By this method, the last hole at a charge of +3 is bound hardly more deeply, if at all, than one that traps itself in the perfect crystal, which gains perhaps 0.18 eV with its self-interaction avoided. So it may belong or pass to the host, and that charge may not be stable.", "The remaining notes are on the crystal's structure and ground state.", "An estimate puts this formula's other structure higher. It rests on a stored DFT result in our DFT code's r²SCAN, shifted by a fit to the scale of our DFT code's r²SCAN+rVV10. Only the shift depends on a structure that a learned potential relaxed.", "At its size, the gap in r²SCAN+rVV10 is typically 20 to 40% too narrow, by our tests, and can be under half the real one."]}, "run_times": {"this_property": ["Our DFT code, r²SCAN single point, 2 runs (48 atoms): 13 s (8 k-points) and 27 s (32 k-points) on 16 vCPUs (AMD EPYC).", "Our DFT code, r²SCAN single point with band energies, 3 runs (48 atoms): from 16 s (8 k-points, bands at 7 k-points) to 35 s (8 k-points, bands at 40 k-points) on 16 vCPUs, summing to 72 s.", "Our DFT code, HSE06 single point (48 atoms, 4 k-points): 3.8 min on 32 vCPUs (Intel Xeon).", "Our DFT code, r²SCAN DFPT Γ-point phonons, permittivity and Born charges with their ground state (48 atoms, 18 k-points, further k-points of its own for the field's response): 13 min on 16 vCPUs (Intel Xeon).", "pydefect, finite-size charge corrections, 14 runs: 2 to 4 s each on 4 vCPUs, summing to 31 s.", "Its runs, timed or not, include those on the perfect crystal, and any on an element, but not those behind its hull of competing phases."]}}